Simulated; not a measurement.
{"fragment": "SiF", "formula": "SiF", "face": "NiSi(010)", "about": "Part of a network of reactions for the thermal atomic layer deposition of NiSi on itself. The slab was cut from the crystal at rev-vdW-DF2's lattice (a = 5.156, b = 3.364, c = 5.600 Å), and is 6.7 Å thick, with its lowest 40% of atoms held and Ni and Si outermost. In rev-vdW-DF2 its surface energy is 16% above that of the lowest face that was tried, (111), at chemical potentials midway between those of the film's equilibria with its two neighbouring solids. In rev-vdW-DF2's tests of this slab with Cl, CO and an adatom, a finer k-mesh than the energies' moved an energy of adsorption by up to 0.01 eV (0.9%), a wider cell (where the site was the same) by 0.05 eV (3.9%), and more held layers by 0.03 eV (2.3%), where the percentages are of those energies' mean size. Large adsorbates in the wide cell also shift the top atoms sideways, by up to 0.5 Å, which those tests don't cover. ", "method": "Plane-wave PAW DFT. rev-vdW-DF2 made the structures and vibrations, from starts that learned potentials proposed, and r²SCAN+rVV10, optB88-vdW and RPBE are single points on those structures. optB88-vdW is close kin to rev-vdW-DF2, so their agreement shows little, and RPBE has no dispersion, so it binds large fragments too weakly. A star marks what is adsorbed. Each fragment is alone in its cell on a clean face, where a film that grows is crowded and rough. Energies are electronic, with no zero-point energy unless they say so. The slab is Ni40Si40, with its lowest 32 atoms held, in a cell of 1.16 nm² by 22.5 Å, with a dipole correction. Its k-mesh is 2×2 shifted for structures and 3×3 shifted for energies, which are extrapolated from a Gaussian smearing of 0.2 eV. Each energy had a search for lower electronic states. rev-vdW-DF2's also tested for a magnet, and the other methods have spin only where it found one. Free molecules and solids were relaxed in rev-vdW-DF2 too, in cells and meshes of their own, and each method has one cutoff for them and the slab. Atoms count as bonded within 1.22 times the sum of their covalent radii plus 0.1 Å, and hollows of different stacking aren't told apart. Wavenumbers are with the slab held still, so by the reduced mass the stretch of a bond to one of its atoms is too low, by up to about half where that atom is much the lighter.", "search": "The learned potential PET-MAD relaxed 40 starts, which were made by docking it at random sites. It then tried 16 changes to the lowest. Another learned potential relaxed 48 more starts. DFT relaxed 2 of the proposed structures.", "known_errors": ["Against 9 binding energies of H, O and small molecules on Ru, Rh and Ir, derived from measurements, the mean absolute error was 0.33 eV (29% of the mean size) in rev-vdW-DF2, 0.49 (43%) in r²SCAN+rVV10, 0.33 (29%) in optB88-vdW and 0.29 (25%) in RPBE. In rev-vdW-DF2, all of them were too strong. RPBE's error is mostly that of NH₃ and two alkanes, which it binds too weakly or not at all. In rev-vdW-DF2, 7 differences between them of over 0.2 eV (0.61 on average) were 25% off, and 100% had the right sign. So rev-vdW-DF2 missed our pass mark (0.2 eV and 25%, with differences under 50% off and 85% right in sign). Trends between faces are barely tested. No measured case had a halogen, a precursor or a large ligand, or was on Mo or a compound.", "A random 75 early fragments were searched again, about three times as hard and from another seed. In rev-vdW-DF2 that found a state over 0.1 eV lower (3% of a mean formation energy) in 6 of them, by at most 0.8 eV. The larger ones among them had had about 50 to 65 starts on PET-MAD, where later ones have 112."], "first_starts_that_became_something_else_on_PET-MAD": {"F* + Si*": 4}, "formation_energy_eV": {"reaction": "HF(g) + SiH4(g) → SiF* + 2.5 H2(g)", "rev-vdW-DF2": -2.1, "r²SCAN+rVV10": -2.2, "optB88-vdW": -2.04, "RPBE": -1.69, "range": "0.51 eV, 25% of their mean size (0.16 eV without RPBE)", "signs": "agree"}, "in_rev-vdW-DF2": {"bonded": "Si to 2 Ni and 2 Si", "bonds_to_the_slab_Å": {"Si2–Ni(s)": [2.27, 2.54], "Si2–Si(s)": [2.4, 2.49]}, "own_bonds_Å": {"F1–Si2": 1.62}, "bader_charge_e": 0.15, "bader_charges_e": {"F1": -0.86, "Si2": 1.0}, "work_function_eV": {"clean": 5.01, "with_it": 5.21}, "d_band_centre_of_the_bonded_atoms_when_clean_eV": -1.77, "largest_move_of_a_slab_atom_Å": 0.21, "wavenumbers_cm-1": "97 116 202 217 293 824", "poses_and_their_eV_above_it_on_the_structures_mesh": [["Si to 2 Ni and 2 Si", 0.0], ["Si to 1 Ni and 2 Si", 0.24]], "structure_Å": "F1 0.00 0.00 2.85; Si2 -0.08 -0.01 1.24; Si(s) -0.29 2.17 0.05; Si(s) -2.15 -0.37 0.07; Ni(s) 1.27 -1.34 -0.01; Ni(s) 1.83 1.14 0.03"}, "run_times": ["a search for a fragment's poses with the learned potential PET-MAD (82 atoms): 198 s on 16 vCPUs (Intel Xeon).", "relaxations with a learned potential, and not DFT (82 atoms): 7 s on one shared H100.", "rev-vdW-DF2 relaxation of a slab, 3 runs (80 to 82 atoms): 40 to 103 s each on 16 vCPUs (AMD EPYC, Intel Xeon).", "rev-vdW-DF2 single point on a slab, with a search for lower electronic states, 3 runs (80 to 82 atoms): 25 to 288 s each on 16 vCPUs (AMD EPYC, Intel Xeon).", "r²SCAN+rVV10 single point on a slab, with a search for lower electronic states, 2 runs (80 to 82 atoms): 198 to 243 s each on 16 vCPUs (AMD EPYC, Intel Xeon).", "optB88-vdW single point on a slab, with a search for lower electronic states, 2 runs (80 to 82 atoms): 48 to 68 s each on 16 vCPUs (Intel Xeon).", "RPBE single point on a slab, with a search for lower electronic states, 2 runs (80 to 82 atoms): 27 to 28 s each on 16 vCPUs (AMD EPYC).", "rev-vdW-DF2 force constants of an adsorbate by finite differences in the DFT code (82 atoms): 158 s on 16 vCPUs (AMD EPYC)."]}